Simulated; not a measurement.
{"formula": "Mg4InGa5", "space_group": "P4/mmm", "property": "plasma frequency and Fermi velocity", "method": {"name": "r²SCAN", "program": "The DFT code and BoltzTraP2 26.3.1", "known_error": "In our tests on 28 metals, its plasma frequencies missed the measured ones by 13% in the median and were mostly too high, most of all in the magnets Fe and FeSn, at 1.7 and 2.6 times the measured."}, "notes": ["BoltzTraP2 interpolated the bands from 4650 irreducible k-points. The sums over the Fermi surface are at 300 K, without spin–orbit coupling. The plasma frequency is Drude's, unscreened. All electrons are taken to have one mean free path λ, which isn't calculated. Correlations that make electrons heavier are left out."], "structure": {"cell": {"a": 3.09, "c": 20.159}, "sites": [["Mg", "2g", 0, 0, 0.2104], ["Mg", "2g", 0, 0, 0.4029], ["In", "1a", 0, 0, 0], ["Ga", "1d", 0.5, 0.5, 0.5], ["Ga", "2h", 0.5, 0.5, 0.1122], ["Ga", "2h", 0.5, 0.5, 0.3064]], "relaxed_in": "r²SCAN", "starting_structure": "a calculated one from the Alexandria database"}, "values": {"plasma_frequency_eV": 8.47, "rms_fermi_velocity_1e5_m_per_s": 12.2, "resistivity_times_mean_free_path_1e-16_ohm_m2": 8.84, "lowest_plasma_frequency_eV": 7.37, "highest_plasma_frequency_eV": 8.97, "resistivity_times_mean_free_path_along_best_axis_1e-16_ohm_m2": 8.1, "resistivity_times_mean_free_path_along_worst_axis_1e-16_ohm_m2": 10.9}, "ground_state": {"method": "r²SCAN", "program": "dft", "energy_above_hull_meV_per_atom": 87, "magnetic_order": "none"}, "notes_on_the_results": {"notes": ["The plasma frequency is 8.97 eV in the ab plane and 7.37 along c, with a root mean square of 8.47. On their own k-mesh, these sums have 0.36 states per eV and atom at the Fermi level.", "The resistivity times λ is 8.10 × 10⁻¹⁶ Ω m² in the ab plane and 10.9 along c, with a harmonic mean of 8.84."]}, "run_times": {"this_property": ["r²SCAN single point with band energies (10 atoms, 242 k-points, bands at 63 k-points): 17 s on 4 vCPUs (AMD EPYC).", "r²SCAN single point with band energies, 12 runs (10 atoms, 242 k-points): from 9 s (bands at 135 k-points) to 44 s (bands at 1,856 k-points) on 16 vCPUs (AMD EPYC), summing to 4.8 min.", "BoltzTraP2, band interpolation and Boltzmann transport, 5 runs (10 atoms, 10 bands): from 17 s (756 irreducible k-points) to 34 s (1,856 irreducible k-points) on 4 vCPUs (Intel Xeon), summing to 1.9 min.", "BoltzTraP2, band interpolation and Boltzmann transport (10 atoms, 10 bands, 4,650 irreducible k-points): 2.1 min on 32 vCPUs (AMD EPYC).", "Together these used 2.6 vCPU-hours."]}}